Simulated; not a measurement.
{"formula": "BaPbO3", "space_group": "I4/mcm", "property": "band gap under pressure", "method": {"name": "r²SCAN, from cells of slightly less and more volume with the shape and atoms relaxed, at 0 K", "program": "dft", "known_error": "In our tests of r²SCAN on nine mostly stiff crystals without moments, the gap's dE/d ln V was on average 1.0 eV from the measured one and its dE/dP 7 meV per GPa, though a soft crystal's error per GPa can be many times that."}, "notes": ["The slopes leave out spin–orbit coupling, which can change them."], "caution": "Some of these results are doubtful; see the notes after them.", "structure": {"cell": {"a": 6.017, "c": 8.707}, "sites": [["Ba", "4b", 0, 0.5, 0.25], ["Pb", "4c", 0, 0, 0], ["O", "4a", 0, 0, 0.25], ["O", "8h", 0.2022, 0.7022, 0]], "relaxed_in": "r²SCAN", "starting_structure": "a calculated one from the Materials Project"}, "values": {"gap_slope_with_pressure_meV_per_GPa": 7.7, "gap_slope_with_log_volume_eV": -0.91, "least_direct_gap_slope_with_log_volume_eV": -0.91, "hydrostatic_bulk_modulus_GPa": 118}, "ground_state": {"method": "r²SCAN", "program": "dft", "energy_above_hull_meV_per_atom": 0, "band_gap_eV": 0.12, "band_gap_with_spin_orbit_eV": 0.1, "magnetic_order": "none"}, "notes_on_the_results": {"notes": ["With 1% less and more volume (steps of 0.01 in ln V), and the shape and atoms relaxed, the pressure changes by +1.21 and −1.15 GPa, which is a bulk modulus of 118 GPa. Each 1% of volume changes a by 0.35% and c by 0.30%.", "The r²SCAN gap changes by +10 meV when squeezed and by −8 meV when stretched, so dE/d ln V is −0.91 eV and dE/dP is 7.7 meV per GPa.", "The gap stays direct, so the least direct gap has nearly the same slope.", "Its elastic constants didn't settle whether the structure is mechanically stable, and these results are for it with its symmetry kept.", "A slope of under 1 eV in the volume is within the method's error, so even its sign is unsure.", "The remaining notes are on the crystal's structure and ground state.", "In r²SCAN, a gap as narrow as this crystal's is often half the real one, or less."]}, "run_times": {"this_property": ["r²SCAN relaxation in a fixed cell, 5 runs (10 atoms, 6×6×6 k-mesh): from 14 s (1 step) to 30 s (3 steps) on 4 vCPUs (Intel Xeon), summing to 1.7 min.", "r²SCAN single point with band energies, 2 runs (10 atoms, bands at 94 k-points): 17 s (144 k-points) and 25 s (5×5×5 k-mesh) on 4 vCPUs (Intel Xeon).", "Together these used 9.5 vCPU-minutes."]}}